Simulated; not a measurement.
{"formula": "MgAg4Ga2", "space_group": "Fddd", "property": "relaxed structure and formation energy", "method": {"name": "r²SCAN", "program": "dft", "known_error": "On alloys and other crystals with few anions or none in our tests, it missed measured formation enthalpies by 0.05 eV per atom and volumes by 1.5% on average. Its competing phases and elements may have used any of our builds. Put on one zero, their energies agreed within 0.13 meV per atom in nine of ten, but about one magnetic run in fifty ended in another state."}, "notes": ["A learned potential took the relaxation's first steps, and DFT finished it. No distortion of lower symmetry was looked for, except any that an order of spins or orbitals brings, so the crystal may be unstable against one.", "The hull is built from a list of measured and predicted phases of these elements, in the same method. Most of those were relaxed by a learned potential and then loosely by DFT, which in a few left the potential's cell as it was.", "In our tests the cohesive energies of 22 transition metals missed by 0.4 eV per atom on average, and a compound carries its elements' errors in proportion.", "The states at the Fermi level are averaged over about 0.1 eV.", "The formation energy is relative to hcp Mg, fcc Ag and α-Ga.", "Our list of phases has no other structure of this formula, so none was compared."], "structure": {"origin_choice": 2, "cell": {"a": 5.4, "b": 10.438, "c": 17.829}, "sites": [["Mg", "8a", 0.125, 0.125, 0.125], ["Ag", "32h", 0.0007, 0.002, 0.2759], ["Ga", "16g", 0.125, 0.125, 0.4019]], "relaxed_in": "r²SCAN", "before_relaxation": {"source": "a calculated one from the Alexandria database", "space_group": "Fddd", "origin_choice": 2, "cell": {"a": 5.322, "b": 10.951, "c": 17.846}, "sites": [["Mg", "8a", 0.125, 0.125, 0.125], ["Ag", "32h", 0.002, 0.0005, 0.2784], ["Ga", "16g", 0.125, 0.125, 0.4041]]}}, "values": {"formation_energy_eV_per_atom": -0.024, "energy_above_hull_meV_per_atom": 54, "cohesive_energy_eV_per_atom": 2.72, "band_gap_eV": 0.0, "states_at_fermi_level_per_eV_per_atom": 0.22, "unenhanced_sommerfeld_coefficient_mJ_per_K2_per_mol_of_atoms": 0.52, "density_g_per_cm3": 7.87, "volume_Å3_per_atom": 17.94, "magnetic_order": "none", "dimensions_of_bonding": 3, "is_polar": false, "nearest_neighbours_Å": {"Ag–Ga": 2.67, "Mg–Ga": 2.98}, "neighbours": {"Mg": "4 Ga at 2.98 Å and 8 Ag (4 at 2.99 and 4 at 3.06 Å)", "Ag": "3 Ga (2 at 2.67 and 1 at 2.72 Å), 6 Ag at 2.85 to 3.08 Å and 2 Mg at 2.99 and 3.06 Å", "Ga": "6 Ag (4 at 2.67 and 2 at 2.72 Å), 2 Ga at 2.86 Å and 2 Mg at 2.98 Å"}, "lowest_mixture_of_other_formulas": [{"formula": "Ag7Ga2", "space_group": "P-62m", "share_of_atoms": 0.418, "formation_energy_eV_per_atom": -0.014, "structure_is_by_analogy": true}, {"formula": "Mg2Ag6Ga", "space_group": "P4_2/mnm", "share_of_atoms": 0.37, "formation_energy_eV_per_atom": -0.114, "structure_is_from": "Alexandria"}, {"formula": "Mg2Ga5", "space_group": "I4/mmm", "share_of_atoms": 0.212, "formation_energy_eV_per_atom": -0.137, "structure_is_from": "the Materials Project"}], "energy_above_that_mixture_meV_per_atom": 54}, "notes_on_the_results": {"notes": ["No lower state came from starting with parallel spins.", "Its electrons could fill whole bands, but these overlap the next by at least 1.65 eV."]}, "run_times": {"relaxation_and_ground_state": ["The learned potential PET-MAD, first guess at the structure, which DFT may not use (14 atoms): 17 s on 4 vCPUs (AMD EPYC).", "r²SCAN single point, 2 runs (14 atoms): 19 s (48 k-points, spin-polarised) and 19 s (160 k-points, light settings) on 4 vCPUs (Intel Xeon).", "r²SCAN single point, 3 runs (14 atoms): from 12 s (160 k-points, spin-polarised, light settings) to 17 s (375 k-points) on 16 vCPUs (Intel Xeon), summing to 44 s.", "r²SCAN relaxation, 2 runs (14 atoms): 14 s (192 k-points, 5 steps) and 29 s (375 k-points, 4 steps) on 16 vCPUs (Intel Xeon).", "r²SCAN single point with band energies (14 atoms, 192 k-points, bands at 200 k-points): 21 s on 16 vCPUs (Intel Xeon).", "Together these used 32 vCPU-minutes."]}}